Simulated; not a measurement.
{"formula": "MgSn2O5", "space_group": "Cmcm", "property": "point defect", "of": {"defect": "Sb on Sn's site"}, "method": {"name": "DD-RSH-CAM supercell at one k-point, with the atoms held where r²SCAN left them after a search in PBEsol, and corrected for its size", "program": "VASP 6.6.1, with our DFT code for the band gap and the permittivities, and pydefect 0.10.1 for the correction", "known_error": "Seventeen donors' levels were 0.19 eV from measured ones on average, but the six deeper than 0.1 eV were 0.4 off and the worst 1.7."}, "notes": ["Charges from +1 to −1 were calculated, in a supercell of 80 atoms whose images lie 10.2 Å apart. There, at one mean-value k-point, away from Γ, VASP relaxed eleven defect structures with PBEsol, and then, with r²SCAN, the best at each charge that the defect held. A relaxation stops, often at its first step in the second functional, once it is predicted to gain under 4 meV more in the first or 8 meV in the second, and that gain is counted. One that runs out of steps may have up to 50 meV left. The size correction (after Kumagai and Oba) uses a static permittivity of 8.1 to 10.8 by axis.", "VASP then ran DD-RSH-CAM on three of the defect's structures and on the perfect cell, with the atoms held. Those are the states that were stable in r²SCAN or might become so, and the hybrid hasn't tested any other charge. The valence-band top is the perfect cell's highest level, moved by r²SCAN's step from its k-point to the true top, and the gap of 5.2 eV is DD-RSH-CAM's by our DFT code. These values leave out spin–orbit coupling, which hardly changes the ground state's gap. DD-RSH-CAM's share of exact exchange falls from 100% at short range to 28% at long range, which is the inverse of the crystal's electronic permittivity, and is half way between at 0.4 Å.", "Only the nearest neighbours are listed, so longer bonds may be left out.", "The remaining notes are on the crystal's structure and ground state.", "The gap in r²SCAN is typically 20 to 30% too narrow, by our tests."], "caution": "Some of these results are doubtful; see the notes after them.", "structure": {"cell": {"a": 3.941, "b": 10.319, "c": 10.214}, "sites": [["Mg", "4c", 0, 0.1877, 0.25], ["Sn", "8f", 0, 0.1356, 0.5666], ["O", "4c", 0, 0.7745, 0.25], ["O", "8f", 0, 0.0516, 0.1151], ["O", "8f", 0, 0.3059, 0.0642]], "relaxed_in": "r²SCAN", "starting_structure": "a calculated one from the Materials Project"}, "values": {"host_band_gap_eV": 5.23, "stable_charges": [1, 0], "further_charges_may_be_stable": true, "transition_levels": [{"charges": "+1/0", "above_valence_band_eV": 5.18, "below_conduction_band_eV": 0.05, "kind": "shallow donor"}]}, "ground_state": {"method": "r²SCAN", "program": "our DFT code", "energy_above_hull_meV_per_atom": 57, "magnetic_order": "none"}, "notes_on_the_results": {"notes": ["As the Fermi level rises through the gap, the defect's charge goes from +1 to 0. (+1/0) is shallow: no deeper state of its electron was found, and a hydrogen-like model with a calculated band mass of 0.3 free-electron masses binds it by roughly 0.048 eV. No negative state was found to be stable in the gap (but no starting structure put a second electron into the first one's distortion).", "Counting from the valence-band top, the study from r²SCAN's energies, in HSE06's gap of 3.6 eV, has (+1/0) at 3.31 eV. That puts (+1/0) 0.29 eV below HSE06's conduction-band bottom. That study's energy at a charge of 0 isn't plain r²SCAN's, whose self-interaction tends to spread a carrier. The trapped electron's energy is taken from its orbital, as calculated in the same structure without that carrier. Not all of that study's levels are settled.", "At a charge of +1, it has 6 O at 1.94 to 2.11 Å, where Sn had 6 O at 1.99 to 2.21 Å.", "At a charge of −1, DD-RSH-CAM leaves a force of 1.0 eV/Å, net of any in the perfect cell, on an atom of a localised state that misses being stable by 0.04 eV, so that state might gain up to some tenths of an eV by relaxing.", "A shallow level's depth isn't the hybrid's own, since the model takes its mass and permittivity from the study in r²SCAN. In our tests on nine oxides of Zn, Cd or main-group metals, DD-RSH-CAM's gap was always wider than the measured one, by 0.7 eV on average. So this gap may be too wide, and levels may lie nearer one edge or both than is given."]}, "run_times": {"this_property": ["Our DFT code, r²SCAN DFPT permittivity and Born charges with their ground state (16 atoms, 80 k-points, further k-points of its own for the field's response): 52 s on 4 vCPUs (Intel Xeon 6975P-C).", "Our DFT code, RPA@r²SCAN dielectric matrix at one q-point with its ground state (16 atoms, 3 k-points, 867 empty bands, 150 eV screening cutoff): 14 s on 16 vCPUs (AMD EPYC).", "Our DFT code, DD-RSH-CAM single point (16 atoms, 81 k-points): 59 s on 16 vCPUs (AMD EPYC).", "Our DFT code, DD-RSH-CAM's screened stand-in single point with band energies (16 atoms, 81 k-points, bands at 3 k-points): 2.7 min on 16 vCPUs (AMD EPYC).", "Our DFT code, r²SCAN single point (16 atoms, 48 k-points): 13 s on 4 vCPUs (Intel Xeon Platinum 8488C).", "Our DFT code, HSE06 single point with band energies (16 atoms, 81 k-points, bands at 3 k-points): 86 s on 16 vCPUs (AMD EPYC).", "Our DFT code, r²SCAN single point with band energies (16 atoms, 96 k-points, bands at 4 k-points): 8 s on 4 vCPUs (Intel Xeon 6975P-C).", "Our DFT code, r²SCAN DFPT Γ-point phonons, permittivity and Born charges with their ground state (16 atoms, 80 k-points, further k-points of its own for the field's response): 88 s on 4 vCPUs (Intel Xeon 6975P-C).", "pydefect, finite-size charge corrections, 18 runs: 2 to 4 s each on 4 vCPUs (AMD EPYC), summing to 42 s.", "Its runs, timed or not, include those on the perfect crystal, and the semilocal search for the defect's structures."]}}